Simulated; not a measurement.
{"material": "amorphous Ga₀.₆Si₀.₄O₁.₇ on GaN", "family": "amorphous insulators on GaN and silicon carbide", "design": {"channel": "GaN", "host": "Ga", "guest": "Si", "share": 0.4, "nitrogen": 0}, "what": "one cell of amorphous Ga₀.₆Si₀.₄O₁.₇", "formula": "Ga26O73Si17", "method": "Quenched from the melt with the learned potential PET-MAD, which also gave the vibrations, and relaxed with its cell in r²SCAN (our DFT code). The gap with vibrations is from one snapshot, so its difference from the gap at rest is noisy. A gap is at Γ. It passes over one filled level for every 20 anions, and up to as many empty ones that are spread over fewer than ten atoms. The optical permittivity is from r²SCAN in VASP.", "check_against_measurements": {"summary": "Barriers for holes were compared with 18 photoemission values from three groups, mostly of simple oxides on GaN. A change of insulator within one group's values was 0.63 eV off, against 1.03 eV for predicting no change, but among the metal oxides alone it was hardly better than predicting no change. Barriers for electrons failed the same check (1.6 eV off, no better than no change), and oxynitrides, the interface's own dipole and the other properties are unchecked.", "properties": {"barrier for holes": {"bar": "missed, with an error in a change of 0.63 eV, where 0.5 was allowed and predicting no change gives 1.03", "least_change_taken_as_resolved": "0.65 eV"}}, "failed": {"barrier for electrons": "an error in a change of 1.63 eV, against a bar of 0.50 and 1.60 for predicting no change"}}, "known_limit": "Against 12 measured cases on GaN and SiC, ten of this method's conduction edges were within about 0.8 eV, as often high as low. MgO's was about 3 eV too low, and that of an oxide of Al and Ti 1.5 eV too high. So a change in the barrier for electrons between insulators was no better than predicting none.", "caveats": ["By our own rule, a cell is partly crystallised if its cations' strongest Bragg peak is over half a perfect crystal's. Glassy ones have 0.15 to 0.4 of it, and some lie between.", "The hybrid's gaps of these glasses can miss those of real films by about 2 eV either way. Silica's is 9.9 eV against a measured 8.9 (Afanas'ev and Stesmans, 2000), and MgO's barriers on GaN are 2.3 eV for holes and 0.1 for electrons, against a measured 1.2 and 2.8 (Supardan and colleagues, 2019)."], "quench_ps": 14.1, "partly_crystallised": false, "density_g_cm3": 3.498, "optical_permittivity_zz": 2.611, "gap_ev": {"r2scan": 3.168, "hse06": 4.359, "dielectric_dependent_pbe0": 6.491, "dielectric_dependent_pbe0_with_vibrations": 6.245}, "cations": {"Ga": {"anions_around": 4.192, "median_bond_angstrom": 1.87}, "Si": {"anions_around": 4.0, "median_bond_angstrom": 1.622}}, "largest_force_left_ev_angstrom": 0.037, "structure_from_learned_potential": {"lattice_angstrom": [[11.837, 0.0, 0.0], [0.0, 11.837, 0.0], [0.0, 0.0, 11.837]], "sites_fractional": [["O", 0.1329, 0.1283, 0.0732], ["O", 0.3003, 0.6685, 0.568], ["O", 0.4295, 0.8557, 0.0428], ["O", 0.3433, 0.8923, 0.2753], ["O", 0.099, 0.0702, 0.4281], ["O", 0.4768, 0.0084, 0.8076], ["O", 0.8935, 0.8887, 0.7877], ["Si", 0.1903, 0.615, 0.8671], ["O", 0.0992, 0.8502, 0.6754], ["O", 0.6222, 0.6378, 0.3091], ["O", 0.7126, 0.6969, 0.7246], ["O", 0.5662, 0.6486, 0.5403], ["O", 0.0778, 0.4167, 0.1259], ["O", 0.5439, 0.8169, 0.6847], ["Ga", 0.2641, 0.2111, 0.1276], ["O", 0.925, 0.2303, 0.1372], ["Si", 0.5804, 0.6889, 0.6779], ["Ga", 0.451, 0.932, 0.6682], ["O", 0.7928, 0.0048, 0.5079], ["O", 0.7757, 0.6679, 0.1443], ["O", 0.1267, 0.0925, 0.8403], ["Si", 0.2102, 0.3099, 0.3655], ["Si", 0.2001, 0.4496, 0.079], ["Ga", 0.9855, 0.3538, 0.2293], ["Si", 0.601, 0.1452, 0.2491], ["O", 0.6691, 0.3956, 0.3702], ["Ga", 0.2961, 0.7994, 0.963], ["O", 0.82, 0.9053, 0.0777], ["O", 0.6095, 0.8878, 0.1455], ["Ga", 0.0247, 0.4964, 0.7331], ["Ga", 0.8689, 0.3519, 0.8822], ["Ga", 0.1804, 0.9768, 0.738], ["O", 0.5566, 0.6787, 0.0964], ["O", 0.8629, 0.4272, 0.2787], ["Si", 0.8153, 0.8948, 0.4303], ["O", 0.7393, 0.793, 0.4749], ["Ga", 0.0083, 0.186, 0.0109], ["O", 0.1379, 0.7096, 0.2758], ["O", 0.2368, 0.9214, 0.89], ["O", 0.5094, 0.4086, 0.9441], ["Si", 0.7338, 0.9418, 0.1728], ["O", 0.9468, 0.8629, 0.428], ["Ga", 0.0656, 0.2089, 0.7471], ["O", 0.6, 0.2732, 0.1961], ["O", 0.6963, 0.5131, 0.8793], ["Ga", 0.8147, 0.5968, 0.8141], ["O", 0.6219, 0.1888, 0.7997], ["O", 0.3187, 0.0484, 0.4614], ["O", 0.313, 0.6785, 0.8767], ["Si", 0.5928, 0.0603, 0.7637], ["Ga", 0.2855, 0.736, 0.2494], ["Ga", 0.7935, 0.1821, 0.0683], ["Ga", 0.8778, 0.2745, 0.6171], ["O", 0.0063, 0.7401, 0.0894], ["O", 0.283, 0.5215, 0.1709], ["O", 0.376, 0.636, 0.3323], ["O", 0.5745, 0.3814, 0.6941], ["Si", 0.6641, 0.2844, 0.7095], ["O", 0.7102, 0.9908, 0.7941], ["O", 0.169, 0.5373, 0.7563], ["Ga", 0.2184, 0.7909, 0.5925], ["Ga", 0.0699, 0.9306, 0.3748], ["O", 0.4321, 0.8525, 0.4724], ["O", 0.8754, 0.1064, 0.9525], ["O", 0.3016, 0.9126, 0.6591], ["O", 0.1697, 0.1084, 0.6394], ["Ga", 0.672, 0.0937, 0.5141], ["Ga", 0.8622, 0.7559, 0.0542], ["O", 0.8651, 0.3279, 0.4773], ["O", 0.4915, 0.0738, 0.2262], ["O", 0.5656, 0.0463, 0.6235], ["O", 0.791, 0.3316, 0.747], ["O", 0.7708, 0.9267, 0.3002], ["Si", 0.3298, 0.9213, 0.4143], ["O", 0.2814, 0.2365, 0.2735], ["Ga", 0.4242, 0.6934, 0.4846], ["O", 0.4677, 0.4375, 0.2775], ["Si", 0.2011, 0.1167, 0.5032], ["O", 0.0981, 0.7168, 0.8732], ["O", 0.0778, 0.916, 0.2213], ["Si", 0.8045, 0.4229, 0.4019], ["O", 0.6236, 0.8172, 0.9269], ["O", 0.1818, 0.5346, 0.9766], ["O", 0.2293, 0.2487, 0.4868], ["Si", 0.5616, 0.8058, 0.043], ["O", 0.27, 0.4353, 0.3773], ["Si", 0.3481, 0.5014, 0.2893], ["O", 0.0786, 0.3147, 0.3416], ["O", 0.9265, 0.1416, 0.7018], ["Ga", 0.2146, 0.0497, 0.9669], ["O", 0.6455, 0.4823, 0.1541], ["Ga", 0.6998, 0.6523, 0.4424], ["O", 0.9388, 0.6328, 0.7052], ["O", 0.7116, 0.2191, 0.5981], ["O", 0.6346, 0.145, 0.3769], ["O", 0.5029, 0.6061, 0.7487], ["O", 0.8371, 0.7232, 0.9053], ["Ga", 0.7404, 0.8272, 0.8238], ["Ga", 0.9971, 0.7672, 0.7689], ["Si", 0.6546, 0.6261, 0.1796], ["Ga", 0.409, 0.9736, 0.151], ["O", 0.2275, 0.7893, 0.1053], ["Ga", 0.647, 0.4257, 0.0016], ["O", 0.7597, 0.3148, 0.9928], ["O", 0.0178, 0.3453, 0.6728], ["Si", 0.0963, 0.7904, 0.1719], ["O", 0.3354, 0.0807, 0.0635], ["O", 0.2074, 0.8589, 0.4428], ["O", 0.9254, 0.4907, 0.8599], ["Si", 0.5952, 0.397, 0.2585], ["Ga", 0.8632, 0.0412, 0.8047], ["O", 0.7056, 0.087, 0.1606], ["O", 0.7981, 0.5411, 0.4698], ["Ga", 0.5443, 0.4776, 0.8124], ["O", 0.0089, 0.2798, 0.8892], ["O", 0.2678, 0.3361, 0.0426]]}, "structure_after_r2scan": {"lattice_angstrom": [[11.969, 0.007, 0.01], [0.007, 11.785, -0.213], [0.01, -0.213, 11.641]], "sites_fractional": [["O", 0.1261, 0.1287, 0.0793], ["O", 0.3057, 0.67, 0.5644], ["O", 0.4316, 0.8529, 0.0414], ["O", 0.3458, 0.8936, 0.2755], ["O", 0.1021, 0.0762, 0.4266], ["O", 0.4784, 0.0136, 0.8087], ["O", 0.8929, 0.886, 0.7837], ["Si", 0.1855, 0.6108, 0.8638], ["O", 0.0995, 0.8455, 0.6745], ["O", 0.6238, 0.6443, 0.3114], ["O", 0.7102, 0.6954, 0.7229], ["O", 0.5667, 0.6501, 0.5394], ["O", 0.0795, 0.4143, 0.1261], ["O", 0.5387, 0.8168, 0.6887], ["Ga", 0.2585, 0.2118, 0.1293], ["O", 0.9231, 0.234, 0.1419], ["Si", 0.5783, 0.6893, 0.6808], ["Ga", 0.4497, 0.9335, 0.6669], ["O", 0.7979, 0.0103, 0.5096], ["O", 0.7743, 0.666, 0.1409], ["O", 0.1152, 0.0841, 0.8447], ["Si", 0.2097, 0.3193, 0.3726], ["Si", 0.1996, 0.4463, 0.0755], ["Ga", 0.9864, 0.3607, 0.234], ["Si", 0.6017, 0.1456, 0.2453], ["O", 0.669, 0.4, 0.3716], ["Ga", 0.2994, 0.7958, 0.9592], ["O", 0.8237, 0.9032, 0.0755], ["O", 0.6137, 0.8869, 0.1473], ["Ga", 0.02, 0.4917, 0.7292], ["Ga", 0.8712, 0.3523, 0.8844], ["Ga", 0.1777, 0.9745, 0.739], ["O", 0.5575, 0.6778, 0.0953], ["O", 0.8629, 0.4346, 0.2811], ["Si", 0.8209, 0.8972, 0.4308], ["O", 0.7462, 0.7971, 0.478], ["Ga", 0.0057, 0.1865, 0.0124], ["O", 0.144, 0.7068, 0.2768], ["O", 0.2369, 0.9168, 0.89], ["O", 0.5101, 0.4099, 0.9442], ["Si", 0.7371, 0.9415, 0.1719], ["O", 0.951, 0.8658, 0.4256], ["Ga", 0.0626, 0.204, 0.7457], ["O", 0.6045, 0.2733, 0.1937], ["O", 0.6945, 0.5152, 0.8793], ["Ga", 0.8124, 0.5941, 0.8111], ["O", 0.6253, 0.1905, 0.8004], ["O", 0.3185, 0.0551, 0.4641], ["O", 0.3079, 0.6725, 0.8689], ["Si", 0.5945, 0.0605, 0.7638], ["Ga", 0.2888, 0.7361, 0.2477], ["Ga", 0.7935, 0.1852, 0.0707], ["Ga", 0.8752, 0.2689, 0.6139], ["O", 0.0058, 0.7279, 0.0949], ["O", 0.2849, 0.5158, 0.1697], ["O", 0.3802, 0.6386, 0.3287], ["O", 0.5771, 0.3808, 0.6918], ["Si", 0.6659, 0.2848, 0.7101], ["O", 0.7099, 0.99, 0.7948], ["O", 0.1632, 0.5313, 0.7498], ["Ga", 0.2198, 0.7898, 0.5899], ["Ga", 0.0728, 0.9337, 0.3736], ["O", 0.4318, 0.8587, 0.4762], ["O", 0.8741, 0.1065, 0.9524], ["O", 0.3006, 0.9149, 0.6596], ["O", 0.1689, 0.112, 0.6436], ["Ga", 0.6716, 0.0901, 0.5114], ["Ga", 0.8655, 0.7518, 0.0555], ["O", 0.8617, 0.3277, 0.4754], ["O", 0.4914, 0.0791, 0.2166], ["O", 0.5675, 0.0432, 0.6213], ["O", 0.7915, 0.3322, 0.7483], ["O", 0.7743, 0.927, 0.3004], ["Si", 0.3298, 0.9256, 0.4168], ["O", 0.2782, 0.2425, 0.2771], ["Ga", 0.4291, 0.6973, 0.4828], ["O", 0.468, 0.4356, 0.2793], ["Si", 0.2016, 0.1244, 0.5058], ["O", 0.0938, 0.7131, 0.8723], ["O", 0.084, 0.9125, 0.2181], ["Si", 0.8032, 0.4259, 0.4051], ["O", 0.6245, 0.8157, 0.9254], ["O", 0.181, 0.5317, 0.9745], ["O", 0.2271, 0.2573, 0.4941], ["Si", 0.5632, 0.8043, 0.0429], ["O", 0.2734, 0.4432, 0.3836], ["Si", 0.3498, 0.5014, 0.2896], ["O", 0.0797, 0.3286, 0.3487], ["O", 0.924, 0.1377, 0.699], ["Ga", 0.2039, 0.043, 0.9723], ["O", 0.644, 0.4832, 0.1553], ["Ga", 0.7021, 0.6561, 0.4465], ["O", 0.9352, 0.6267, 0.7001], ["O", 0.713, 0.2174, 0.5961], ["O", 0.6321, 0.1433, 0.3757], ["O", 0.5016, 0.6072, 0.7509], ["O", 0.8392, 0.7232, 0.9029], ["Ga", 0.7427, 0.8269, 0.8246], ["Ga", 0.9952, 0.7628, 0.7659], ["Si", 0.6545, 0.6277, 0.1794], ["Ga", 0.4055, 0.9748, 0.1493], ["O", 0.2294, 0.7802, 0.102], ["Ga", 0.6481, 0.4249, 0.9991], ["O", 0.7619, 0.3166, 0.9947], ["O", 0.0142, 0.3385, 0.6701], ["Si", 0.1, 0.7827, 0.1713], ["O", 0.3261, 0.0767, 0.0663], ["O", 0.2092, 0.8631, 0.4428], ["O", 0.924, 0.4915, 0.8607], ["Si", 0.5954, 0.399, 0.2588], ["Ga", 0.862, 0.039, 0.8011], ["O", 0.708, 0.086, 0.1596], ["O", 0.7957, 0.5439, 0.4795], ["Ga", 0.5432, 0.4793, 0.8122], ["O", 0.0086, 0.279, 0.8906], ["O", 0.2638, 0.3296, 0.0361]]}, "run_times": ["r²SCAN and HSE06 on the channel's crystal in our DFT code (4 atoms): 11 s on 16 vCPUs (Intel Xeon).", "melt, quench and vibrations of the glass with PET-MAD, 6 runs (116 atoms): 2,761 to 3,453 s each on 4 vCPUs (AMD EPYC).", "r²SCAN relaxation of the glass in our DFT code, 6 runs (116 atoms): 217 to 787 s each on 16 vCPUs (AMD EPYC, Intel Xeon).", "levels of the glass in our DFT code, once with HSE06 and twice with dielectric-dependent PBE0, 6 runs (116 atoms): 516 to 884 s each on 16 vCPUs (AMD EPYC, Intel Xeon).", "melt and quench of the insulator on the channel with PET-MAD, 10 runs (304 atoms): 851 to 1,774 s each on 16 vCPUs (AMD EPYC, Intel Xeon).", "r²SCAN relaxation of the stack in our DFT code, 10 runs (394 atoms): 406 to 622 s each on 16 vCPUs (AMD EPYC, Intel Xeon)."]}